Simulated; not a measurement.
{"formula": "MnIn2TiO6", "space_group": "R3", "property": "band gap and magnetic moments under pressure", "method": {"name": "r²SCAN+U (U = 1.7 eV on Mn and 1.4 eV on Ti), from cells of slightly less and more volume with the shape and atoms relaxed, at 0 K", "program": "dft", "known_error": "In our tests of r²SCAN on nine mostly stiff crystals without moments, the gap's dE/d ln V was on average 1.0 eV from the measured one and its dE/dP 7 meV per GPa, though a soft crystal's error per GPa can be many times that, and those tests say nothing of a magnet's slopes."}, "notes": ["The remaining notes are on the crystal's structure and ground state.", "In our tests on oxides of divalent Mn or Ni, the gap in r²SCAN with a U was mostly too narrow, by up to 1.8 eV.", "r²SCAN+U can choose the wrong magnetic order, or give one to a crystal that really has none."], "caution": "Some of these results are doubtful; see the notes after them.", "values": {"gap_slope_with_pressure_meV_per_GPa": null, "gap_slope_with_log_volume_eV": null, "least_direct_gap_slope_with_log_volume_eV": null, "log_moment_slope_with_log_volume": 0.0, "hydrostatic_bulk_modulus_GPa": 164}, "structure": {"cell": {"a": 5.357, "c": 14.28}, "sites": [["Mn", "3a", 0, 0, 0], ["In", "3a", 0, 0, 0.2196], ["In", "3a", 0, 0, 0.7201], ["Ti", "3a", 0, 0, 0.5086], ["O", "9b", 0.0075, 0.7182, 0.6071], ["O", "9b", 0.0333, 0.3328, 0.1141]], "relaxed_in": "r²SCAN+U (U = 1.7 eV on Mn and 1.4 eV on Ti)", "starting_structure": "a calculated one from the Alexandria database"}, "ground_state": {"method": "r²SCAN+U", "program": "dft", "energy_above_hull_meV_per_atom": 54, "band_gap_eV": 1.64, "magnetic_order": "ferromagnetic", "kind_of_order_is_decided_in_this_method": false}, "notes_on_the_results": {"notes": ["With 2% less and more volume (steps of 0.02 in ln V), and the shape and atoms relaxed, in the same magnetic order, the pressure changes by +3.42 and −3.13 GPa, which is a bulk modulus of 164 GPa. Each 1% of volume changes a by 0.25% and c by 0.50%.", "The r²SCAN+U gap changes by −41 meV when squeezed and by +29 meV when stretched. Those make no single slope. The squeezed side alone gives a dE/d ln V of 2.04 eV and the stretched side 1.47, and neither counts as a result.", "The least direct gap changes by −30 meV when squeezed and by +13 meV when stretched. Those make no single slope. The squeezed side alone gives a dE/d ln V of 1.49 eV and the stretched side 0.66, and neither counts as a result.", "The integral of the spin density's size, which is 0.50 μB per atom, changes by 0.00% when squeezed and by −0.01% when stretched, so d ln m/d ln V is 0.00. The net moment doesn't change.", "The remaining notes are on the crystal's structure and ground state.", "The magnetic order is undecided, since the lowest states are too close to rank with confidence.", "The gap depends on the order: in r²SCAN+U and on the same k-points, another state, with opposed spins and no net moment, has a gap that is 0.29 eV wider."]}, "run_times": {"this_property": ["r²SCAN+U relaxation in a fixed cell, 5 runs (10 atoms, 7×7×7 k-mesh, spin-polarised): from 16 s (3 steps) to 23 s (5 steps) on 16 vCPUs (AMD EPYC), summing to 1.7 min.", "r²SCAN+U single point with band energies, 3 runs (10 atoms, 7×7×7 k-mesh, bands at 54 k-points, spin-polarised): 14 to 17 s each on 16 vCPUs (AMD EPYC), summing to 47 s.", "Together these used 39 vCPU-minutes."]}}